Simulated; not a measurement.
{"formula": "YNbO4", "space_group": "I4_1/a", "property": "large polarons", "method": {"name": "r²SCAN, by Fröhlich's model and Feynman's solution of it, from the band masses, the Born charges and the vibrations at Γ", "program": "dft", "known_error": "In our tests on six simple semiconductors and halides, the electrons' coupling lay within 20% of the value that follows from measurements in five (listed by Devreese, arXiv:cond-mat/0004497) and was half of it in CuCl (whose measured phonon we took from memory), and holes, edges of d or f bands and compounds of Pb, Bi or Po weren't tested."}, "notes": ["Masses are in electron masses, at the polar phonons' energy from each band edge, and α is the Fröhlich coupling. The model leaves out short-range forces, which can trap a carrier whatever its α.", "Here k is in the reciprocal vectors of the cell that is given.", "The remaining notes are on the crystal's structure and ground state.", "A measured crystal that otherwise matches it is reported with a distortion to a lower symmetry, which the calculated one lacks.", "In a wide-gap oxide of Ti, V, Nb, Ta, Mo or W, the gap in r²SCAN is typically 0 to 15% below the measured edge of absorption, by our tests."], "values": {"electron_frohlich_coupling": 5.56, "electron_polaron_binding_meV": null, "electron_polaron_mass_m_e": null, "hole_frohlich_coupling": null, "hole_polaron_binding_meV": null, "hole_polaron_mass_m_e": null, "mean_longitudinal_polar_phonon_meV": 67}, "structure": {"origin_choice": 2, "cell": {"a": 5.198, "c": 10.983}, "sites": [["Y", "4a", 0, 0.25, 0.125], ["Nb", "4b", 0, 0.25, 0.625], ["O", "16f", 0.1774, 0, 0.2853]], "relaxed_in": "r²SCAN", "starting_structure": "a calculated one from the Materials Project"}, "ground_state": {"method": "r²SCAN", "program": "dft", "energy_above_hull_meV_per_atom": 0, "magnetic_order": "none"}, "notes_on_the_results": {"notes": ["ε∞ is 4.42 and ε₀ is 18.6, and 1/ε∞ − 1/ε₀, as a mean over directions, is 0.172. The longitudinal polar modes that screen most lie between 33 and 103 meV. One mean stands for them only roughly.", "Electrons, at a point near k = (0.55, 0.42, 0.07): the conductivity mass is 3.4, and α uses ⟨√m⟩² = 4.9. Summed over the polar modes, α is 5.56, and with a mean phonon of 67 meV the length √(ħ/2mω) is 3.4 Å. The polaron is bound by 412 meV, and its mass is 38. With the band's anisotropy, the coupling adds to the polaron's mass, to first order, as α = 7.55 would in a round band. By direction and band, the masses run from about 1.6 to 39 or more, so one mass stands for them only roughly. The polaron's binding and mass count as no value, since so strongly coupled a carrier may well trap itself and hop, which a large polaron's model doesn't describe. Another valley at Γ, 0.14 eV further from the gap, is left out.", "Holes, at the zone-boundary point k = (0, 0, 1): the conductivity mass is 3.1, and α uses ⟨√m⟩² = 3.1, over 2 bands. Summed over the polar modes, α is 4.45, and with a mean phonon of 67 meV the length √(ħ/2mω) is 4.3 Å. The polaron is bound by 317 meV, and its mass is 10. The bands' mixing, which is left out, would make the polaron heavier. By direction and band, the masses run from about 1.4 to 17 or more, so one mass stands for them only roughly. So heavy a carrier, with so short a length, may really be a small polaron, which this model doesn't describe. Many carriers would lie further from the edge than the band was followed, so the conductivity mass and the polaron's mass are rough. The band is no ellipsoid, and by a rough estimate its warping could change the polaron's mass by over a fifth. None of these numbers for the holes counts as a value, since in some directions their band turns back short of the energy at which its mass is fitted, so that the fitted masses jump from one direction to the next, and since in r²SCAN another valley, or a flat stretch of the band, lies within 0.05 eV of their edge, and the model leaves that out.", "Each band within 0.12 eV of an edge is calculated out to 0.4 Å⁻¹ from it, and interpolated smoothly between the calculated directions. The conductivity mass is from the carriers' mean squared speed in those bands, by Boltzmann's weights. Their kT is set to two fifths of the phonons' energy, so that a parabolic band's current would be carried at that energy.", "For the coupling and the range of masses, a band is taken as a parabola in each direction, which understates α and the polaron's mass where it flattens further out. Where it doesn't reach the phonons' energy, the parabola is fitted where it comes nearest to that, and is rough. In the coupling, a split-off band counts by its Boltzmann factor at 300 K, or is left out if it's over 0.04 eV away and flat in some direction. A polaron's mass is the conductivity mass times the factor that Feynman's whole solution gives for the ellipsoid that best fits its band."]}, "run_times": {"this_property": ["r²SCAN DFPT Γ-point phonons, permittivity and Born charges with their ground state (12 atoms, 75 k-points): 1.8 min on 16 vCPUs (Intel Xeon).", "r²SCAN single point with band energies (12 atoms, 75 k-points, bands at 393 k-points): 15 s on 16 vCPUs (AMD EPYC).", "r²SCAN single point with band energies, 5 runs (12 atoms, 75 k-points): from 3 s to 7 s (both of those: bands at 3 k-points) on 4 vCPUs (AMD EPYC), summing to 27 s.", "Together these used 34 vCPU-minutes."]}}